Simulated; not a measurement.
{"formula": "TiP3O9", "space_group": "Cc", "property": "magnetic ground state among collinear orders", "method": {"name": "r²SCAN+U (U = 1.4 eV on Ti)", "program": "dft", "known_error": "On oxides and halides with a U in our tests, it told rightly whether a magnet has a net moment or is an antiferromagnet in 158 of 184, missed measured ordered moments by 0.3 μB on average, and gave an order to 10 of 11 that really have none. Its competing phases and elements may have used any of our builds. Put on one zero, their energies agreed within 0.13 meV per atom in nine of ten, but about one magnetic run in fifty ended in another state."}, "notes": ["The moments are spins alone, and a site's is that within a sphere whose radius is about 0.4 of its atom's shortest bond.", "A crystal with this formula and space group has been made, but this one began from another, predicted structure, and needn't have the same arrangement of atoms.", "A U can give moments to a compound with one d electron that really has none, as it does the metal SrVO₃, and VO₂, whose ions really pair."], "caution": "Some of these results are doubtful; see the notes after them.", "structure": {"cell": {"a": 13.403, "b": 6.56, "c": 9.592, "beta": 127.44}, "sites": [["Ti", "4a", 0, 0.2395, 0], ["P", "4a", 0.1411, 0.1038, 0.826], ["P", "4a", 0.2439, 0.4395, 0.735], ["P", "4a", 0.359, 0.0892, 0.6751], ["O", "4a", 0.0336, 0.1264, 0.8322], ["O", "4a", 0.124, 0.0349, 0.1905], ["O", "4a", 0.152, 0.4147, 0.0965], ["O", "4a", 0.1751, 0.3248, 0.7992], ["O", "4a", 0.2674, 0.0548, 0.0138], ["O", "4a", 0.2686, 0.2749, 0.6381], ["O", "4a", 0.3633, 0.4745, 0.3926], ["O", "4a", 0.3978, 0.0189, 0.3379], ["O", "4a", 0.4598, 0.1638, 0.6661]], "relaxed_in": "r²SCAN+U (U = 1.4 eV on Ti)", "starting_structure": "a calculated one from the Alexandria database"}, "values": {"magnetic_order": "ferromagnetic", "kind_of_order_is_decided_in_this_method": false, "net_moment_μB_per_formula_unit": 1.0, "magnetisation_T": 0.07, "site_moments_μB": {"Ti": 0.73}, "list_of_orders": [{"order": "spins opposed in half of the Ti–Ti pairs at 5.37 Å, all at 5.73 Å and half at 7.46 Å", "energy_meV_per_magnetic_atom": -0.1}, {"order": "parallel spins", "energy_meV_per_magnetic_atom": 0}, {"order": "spins opposed in all of the Ti–Ti pairs at 5.37 Å, none at 5.73 Å and all at 7.46 Å", "energy_meV_per_magnetic_atom": 0.0}, {"order": "spins opposed in half of the Ti–Ti pairs at 5.37 Å, half at 5.73 Å and all at 7.46 Å", "energy_meV_per_magnetic_atom": 0.0}]}, "ground_state": {"method": "r²SCAN+U", "program": "dft", "energy_above_hull_meV_per_atom": 7}, "notes_on_the_results": {"notes": ["By their coarse meshes of k-points, the list's energies can be several meV off.", "The lowest orders that were compared lie within 1 meV per magnetic atom of each other, so in this method the crystal would order only below about 10 K, if at all, unless other pairs of spins couple more strongly.", "The crystal lies 7 meV per atom above another structure of this formula, a measured one (COD 2010155) in space group Cc too but with its atoms arranged differently.", "The magnetic order is undecided, since the lowest states are too close to rank with confidence. One of them has opposed spins and no net moment, and the values are for another.", "No state is clearly lower than this one, of those found from 11 collinear starts. The list's distances and energies, per Ti, are from rougher runs with fewer k-points, on the structure relaxed from parallel spins. With the full k-points, and relaxed only where that promised a gain, the best other state lies 0.1 meV per Ti lower. That is so slight that parallel spins are shown by convention. The gap depends on the order: in r²SCAN+U and on the same k-points, another state, with opposed spins and no net moment, has a gap that is 0.12 eV wider. The list leaves out further states, from 0.0 up.", "The electrons with a U may settle in several states, and this is the lowest that a search found in this cell."]}}